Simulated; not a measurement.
{"formula": "BaYAgTeSe2", "space_group": "Cmcm", "property": "Seebeck coefficient against doping and temperature", "of": {"carriers": "electrons"}, "method": {"name": "Boltzmann equation at a constant relaxation time, on HSE06's bands with spin–orbit coupling, as our own script fitted them to its levels and r²SCAN's", "program": "The DFT code and BoltzTraP2 26.3.1", "known_error": "In our only tests with gaps over 1 eV in r²SCAN, on three oxides and TiCoSb, whose gaps reach 2.2 eV, it fell short of all 14 measured coefficients, typically by a third. Our checks add no k-points between the lines that a note describes, so a value can occasionally be off by several times what they show, above all where many bands cross near an edge, as in a supercell."}, "notes": ["Each mass is that of one parabolic band with as many electrons and the same conductivity or Seebeck coefficient.", "The values without an axis are for grains of all orientations side by side.", "While one sign of carrier conducts, the coefficient depends on how the relaxation time changes with energy, and not on its length. The second set of values has scattering in proportion to the density of states, which in doped crystals missed measurements by more, nearly always falling short, and sometimes had the wrong sign.", "The highest power factor is sought among the dopings of 10¹⁷ to 10²¹ per cm³ that give the coefficient the carriers' own sign, and leave the Fermi level within 0.5 eV of the gap.", "Doping only moves the Fermi level in the static crystal's bands, which is crude at 10²¹ per cm³. Phonon drag and polarons are left out, and whether the crystal can be so doped or so heated isn't calculated.", "The remaining notes are on the crystal's structure and ground state.", "r²SCAN+rVV10 puts Cu's and Ag's filled d levels too high, so such a compound's gap is typically 0.6 to 1.1 eV too narrow, and can close.", "With spin–orbit coupling a gap in r²SCAN+rVV10 is usually too narrow, so it needn't be nearer the real one than the gap without."], "values": {"net_doping_per_cm3": [1e+18, 1e+19, 1e+20, 1e+21], "seebeck_coefficient_microvolt_per_K": {"300 K": [-469, -274, -104, -25], "600 K": [-556, -359, -172, -50], "900 K": [-609, -411, -220, -74]}, "seebeck_coefficient_with_scattering_by_density_of_states_microvolt_per_K": {"300 K": [-430, -236, -75, -14], "600 K": [-512, -315, -132, -23], "900 K": [-559, -362, -171, -33]}, "seebeck_coefficient_by_axis_microvolt_per_K": {"a": {"300 K": [-467, -272, -103, -29], "600 K": [-556, -359, -174, -57], "900 K": [-612, -414, -224, -81]}, "b": {"300 K": [-484, -288, -112, -8], "600 K": [-565, -367, -176, -22], "900 K": [-606, -408, -212, -40]}, "c": {"300 K": [-465, -270, -99, null], "600 K": [-549, -352, -165, null], "900 K": [-600, -402, -211, null]}}, "conductivity_over_relaxation_time_1e18_per_ohm_m_s": {"300 K": [0.042, 0.42, 4.2, 35], "600 K": [0.041, 0.41, 4.1, 34], "900 K": [0.04, 0.4, 3.9, 33]}, "conductivity_over_relaxation_time_by_axis_1e18_per_ohm_m_s": {"a": {"300 K": [0.082, 0.82, 8.0, 72], "600 K": [0.079, 0.79, 7.8, 71], "900 K": [0.077, 0.77, 7.6, 70]}, "b": {"300 K": [0.018, 0.19, 2.1, 14], "600 K": [0.02, 0.2, 2.1, 14], "900 K": [0.02, 0.2, 1.9, 13]}, "c": {"300 K": [0.026, 0.26, 2.5, null], "600 K": [0.024, 0.24, 2.3, null], "900 K": [0.023, 0.23, 2.2, null]}}, "undoped_seebeck_coefficient_microvolt_per_K": {"900 K": 29}, "undoped_seebeck_coefficient_with_scattering_by_density_of_states_microvolt_per_K": {"900 K": 104}, "undoped_seebeck_coefficient_by_axis_microvolt_per_K": {"a": {"900 K": -46}, "b": {"900 K": -641}, "c": {"900 K": 405}}, "undoped_conductivity_over_relaxation_time_1e18_per_ohm_m_s": {"900 K": 0.00041}, "undoped_conductivity_over_relaxation_time_by_axis_1e18_per_ohm_m_s": {"a": {"900 K": 0.00074}, "b": {"900 K": 0.00012}, "c": {"900 K": 0.00037}}, "undoped_carriers_of_each_sign_per_cm3": {"900 K": 5000000000000000.0}, "fermi_level_above_the_conduction_band_bottom_eV": {"300 K": [-0.08, -0.01, 0.09, 0.4], "600 K": [-0.21, -0.08, 0.06, 0.4], "900 K": [-0.36, -0.18, 0.02, 0.38]}, "conductivity_mass_in_electron_masses": {"300 K": [0.67, 0.67, 0.68, 0.82], "600 K": [0.68, 0.68, 0.69, 0.83], "900 K": [0.71, 0.71, 0.72, 0.85]}, "seebeck_mass_in_electron_masses": {"300 K": [0.83, 0.82, 0.81, 0.84], "600 K": [0.81, 0.81, 0.81, 0.84], "900 K": [0.81, 0.81, 0.82, 0.85]}, "highest_power_factor_over_relaxation_time_1e10_W_per_m_K2_s": {"300 K": 4.6, "600 K": 12, "900 K": 22}, "doping_at_that_power_factor_per_cm3": {"300 K": 6e+19, "600 K": 2e+20, "900 K": 3e+20}, "seebeck_coefficient_at_that_power_factor_microvolt_per_K": {"300 K": -135, "600 K": -137, "900 K": -139}, "gap_of_these_bands_eV": 1.52}, "structure": {"cell": {"a": 4.293, "b": 14.589, "c": 11.178}, "sites": [["Ag", "4c", 0, 0.4723, 0.25], ["Ba", "4c", 0, 0.772, 0.25], ["Y", "4a", 0, 0, 0], ["Te", "4c", 0, 0.0909, 0.25], ["Se", "8f", 0, 0.3703, 0.0561]], "relaxed_in": "r²SCAN+rVV10", "starting_structure": "a calculated one from the Open Quantum Materials Database"}, "ground_state": {"method": "r²SCAN+rVV10", "program": "dft", "energy_above_hull_meV_per_atom": 68, "magnetic_order": "none"}, "notes_on_the_results": {"notes": ["The bands are r²SCAN's, corrected by a fit to HSE06's own levels at 36 k-points. Near the edges the fit misses a point that is left out of it by about 1 meV, on average.", "The bands have a gap of 1.52 eV, against a gap of 1.18 eV in r²SCAN with spin–orbit coupling.", "Within 0.3 eV of their bottom, the conduction bands have minima at the zone-boundary point k = (0, 1, 0) (one valley). Here k is in the reciprocal axes of the conventional cell. Valleys with a barrier of under 15 meV between them count as one. Where two bands cross, the interpolation can make the crossing look like a valley.", "The sums count the calculated bands' states within 1.2 eV of the band edges, with BoltzTraP2's limit on the Fermi function's argument (fd._FD_XMAX) set to 60. For the second set, our script finds the mean squared velocity at each energy in bins of 0.005 meV, on up to eight randomly shifted k-meshes.", "BoltzTraP2 interpolated the bands from 229 k-points that symmetry leaves distinct, and misses further points near the edges by about 1 meV. The crystal's lattice planes lie up to 11.2 Å apart, so each k-point near a band edge was put on a line of 12 across the zone, at right angles to those planes. As a check, the sums were repeated with lines of half as many, and with a Fourier series that is smoother from one line to the next, each time with other random shifts. That changes the given tables of Seebeck coefficients and conductivities by 3% or less, with a coefficient's size taken as at least 86 μV/K and at most 500. Any that it changes by over 5%, or doesn't give, is null, as is an axis's coefficient wherever its conductivity is. So is any mass or power factor that rests on one, or itself changes by over 10%, or whose best doping isn't settled.", "The undoped values hang on the gap, and the coefficient above all on the assumption that electrons and holes have the same relaxation time. At 900 K they hold only for a perfect crystal, since a real one's defects can outnumber so few carriers. At 300 and 600 K so few carriers cross the gap that they aren't given."]}, "run_times": {"this_property": ["r²SCAN single point, 2 runs (12 atoms): 10 s (24 k-points) and 21 s (120 k-points) on 4 vCPUs (AMD EPYC).", "r²SCAN single point with band energies, 2 runs (12 atoms, 24 k-points): 11 s (bands at 8 k-points) and 25 s (bands at 52 k-points) on 4 vCPUs (AMD EPYC).", "r²SCAN+SOC single point with band energies, 4 runs (12 atoms, 24 k-points): from 13 s (bands at 6 k-points) to 82 s (bands at 70 k-points) on 16 vCPUs (Intel Xeon), summing to 2.8 min.", "Gaussian-process model of a hybrid's correction to the bands, 3 runs: 1 to 2 s each on 4 vCPUs (Intel Xeon), summing to 5 s.", "HSE06+SOC single point with band energies, 3 runs (12 atoms, 12 k-points, light settings): from 88 s to 2.5 min (both of those: bands at 9 k-points) on 32 vCPUs (Intel Xeon), summing to 6.1 min.", "r²SCAN+SOC single point with band energies, 2 runs (12 atoms, 24 k-points): 61 s (bands at 64 k-points) and 69 s (bands at 63 k-points) on 16 vCPUs (Intel Xeon).", "BoltzTraP2, band interpolation and Boltzmann transport, 3 runs (12 atoms, 7 bands): from 10 s to 10 s (both of those: 229 irreducible k-points) on 4 vCPUs (AMD EPYC), summing to 30 s.", "BoltzTraP2, band interpolation and search for valleys (12 atoms, 7 bands, 108 irreducible k-points): 4 s on 4 vCPUs (AMD EPYC).", "Together these used 4.7 vCPU-hours."]}}